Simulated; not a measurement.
{"material": "amorphous Ti₄₈Lu₄₀Zr₁₂ oxide", "nominal_atomic_percent": {"Lu": 14.29, "O": 64.29, "Ti": 17.14, "Zr": 4.29}, "how_its_cells_were_made": "The learned potential PET-MAD-S 1.6 cooled 6 melts of about 98 atoms (starting temperature 3500 to 4400 K) at 77 to 97 K/ps, with its pressure corrected to DFT's, to 45% of their starting temperature, and then to 300 K in a few ps. VASP, in r²SCAN+rVV10 without spin, then relaxed each glass's atoms and volume at 0 K. Springs kept the hot anions from pairing. So fast a quench leaves more disorder than a real glass has, and the composition may really crystallise or unmix.", "cell": "Number 2 of 6. One cell's values scatter about the glass's.", "atoms_in_the_cell": {"Lu": 14, "O": 63, "Ti": 17, "Zr": 4}, "structure": {"method": "A learned potential's quench, last relaxed in r²SCAN+rVV10 by our DFT code.", "cubic_cell_side_angstrom": 10.572, "positions_angstrom": {"Lu": [[4.51, 9.27, 2.28], [2.69, 7.92, 7.68], [8.17, 7.08, 7.1], [5.35, 5.0, 6.69], [8.42, 4.73, 4.31], [10.04, 7.57, 9.98], [10.49, 7.29, 4.65], [1.79, 0.98, 2.09], [2.0, 10.1, 5.58], [4.99, 1.83, 8.12], [1.53, 10.45, 9.64], [7.59, 2.0, 2.03], [8.13, 4.59, 9.44], [1.79, 3.36, 10.19]], "O": [[0.8, 6.48, 0.73], [8.65, 8.63, 0.99], [3.81, 9.48, 6.72], [9.07, 3.58, 7.81], [7.09, 6.07, 5.52], [4.85, 5.58, 4.63], [8.89, 0.61, 0.84], [3.9, 3.49, 7.14], [2.0, 5.48, 4.02], [10.22, 3.81, 10.26], [0.08, 0.54, 5.59], [1.59, 2.51, 3.66], [6.62, 5.66, 8.29], [8.94, 2.74, 5.2], [6.81, 8.74, 5.3], [4.06, 4.99, 2.18], [5.86, 3.32, 1.7], [10.38, 0.86, 3.04], [8.34, 0.87, 8.85], [4.34, 7.96, 4.2], [9.95, 9.61, 9.37], [6.28, 0.6, 0.5], [6.05, 8.39, 0.22], [1.34, 4.17, 1.66], [3.47, 0.1, 0.7], [9.75, 5.68, 5.83], [6.45, 8.3, 2.84], [9.09, 3.52, 2.59], [9.51, 8.94, 3.62], [4.05, 7.33, 9.27], [6.5, 2.95, 6.9], [3.18, 5.1, 10.32], [7.99, 2.82, 10.56], [9.42, 8.62, 6.2], [6.71, 3.2, 4.18], [4.07, 3.15, 4.02], [7.74, 0.57, 3.79], [5.52, 0.81, 5.6], [9.7, 6.09, 8.39], [3.2, 2.63, 1.38], [5.9, 10.38, 8.32], [0.75, 3.23, 6.01], [5.11, 0.96, 2.73], [2.91, 1.43, 5.85], [1.45, 4.18, 8.18], [4.95, 2.87, 9.97], [9.56, 6.14, 3.12], [5.79, 7.79, 7.35], [1.83, 7.9, 5.38], [8.07, 0.36, 6.33], [0.81, 9.64, 1.32], [0.19, 1.5, 8.42], [3.05, 10.49, 3.67], [6.75, 5.77, 2.97], [0.76, 1.54, 0.28], [2.79, 1.68, 8.69], [8.67, 6.0, 0.43], [3.3, 7.75, 1.5], [3.43, 6.2, 6.62], [1.65, 8.1, 9.56], [7.77, 8.12, 8.99], [6.0, 5.78, 0.15], [1.29, 9.72, 7.56]], "Ti": [[10.57, 2.06, 4.62], [5.6, 9.54, 6.76], [2.53, 6.92, 0.19], [5.84, 7.27, 9.21], [2.25, 2.74, 7.18], [4.7, 1.48, 0.94], [8.29, 9.77, 4.82], [10.39, 4.53, 7.27], [6.06, 7.18, 4.29], [7.26, 1.95, 5.6], [3.16, 6.6, 4.88], [4.74, 4.44, 0.45], [5.47, 4.27, 3.27], [9.81, 9.95, 2.01], [9.55, 1.92, 9.99], [2.53, 3.99, 2.98], [4.18, 1.34, 4.42]], "Zr": [[7.22, 7.13, 1.36], [10.09, 4.94, 1.53], [7.63, 9.96, 10.06], [9.81, 10.55, 7.54]]}}, "density": {"method": "The volume that VASP's r²SCAN+rVV10 gave after the learned potential's quench.", "known_error": "It was 4% from the measured density (root mean square) in 45 oxide glasses and dense films.", "g_per_cm3": 6.51}, "thermal_conductivity": {"method": "Calculated by the harmonic theory of Allen and Feldman, in r²SCAN+rVV10 without spin, by our plane-wave PAW DFT code. That relaxed the cell's atoms again at its volume, to 0.003 eV/Å, and found its force constants by perturbation theory, at 500 eV and Γ. They were interpolated to 4×4×4 wavevectors, with the long-ranged forces of the Born charges. A mode's diffusivity sums its couplings to the others by the heat flux, and we gave that sum's delta function a Gaussian's standard deviation of 1.2 meV, which is four spacings of the lower half of the modes. The modes have Bose–Einstein statistics, and the structure is frozen at every temperature. Anharmonicity, the long free paths of sound waves, any electrons' heat and a film's interfaces are left out.", "known_error": "It usually reads low, and it failed its check on films. For about 55 bulk oxide glasses at room temperature, it gave a median 0.8 of the measured value, and 0.65 to 1.1 for eight in ten. About a quarter of those were measured as diffusivities, which we multiplied by our own heat capacities. For 19 oxide and nitride films the median was 0.8 too, but that range was 0.5 to 1.6, and it predicted the changes between one laboratory's films no better than assuming none. In–Zn and In–Ga–Zn oxides read 0.45 to 0.75, and no oxide of Hf or Zr could be checked. Other temperatures are nearly unchecked, and the cold values can be much lower still, as Si₃N₄'s was at 100 K.", "at_300_k_w_per_m_k": 0.883, "along_x_y_and_z_at_300_k_w_per_m_k": [0.875, 0.835, 0.939], "by_temperature_w_per_m_k": {"100 K": 0.399, "150 K": 0.578, "200 K": 0.714, "250 K": 0.813, "300 K": 0.883, "400 K": 0.972, "500 K": 1.02, "600 K": 1.05}}, "dielectric_response": {"method": "Perturbation theory in r²SCAN+rVV10 by our DFT code, on a shifted 2×2×2 mesh, with the ions' part from the harmonic modes at Γ. One soft mode can dominate that part in a cell.", "known_error": "These weren't themselves checked against measurements. In 356 oxide cells both constants were a median 2% above those of a method in VASP, whose static constant erred by about 25% against measured oxides. That one was 1.6 to 1.8 times too high for five of nine films with much La or Zr, and only 0.4 to 0.6 of the four highest measured constants, those of Nb₂O₅, SrTa₂O₆, LaLuO₃ and a bismuth borate.", "electronic_dielectric_constant": 4.78, "static_dielectric_constant": 22.7, "mean_born_charges_e": {"Lu": 3.85, "O": -2.5, "Ti": 4.84, "Zr": 5.39}}, "run_times": ["r²SCAN+rVV10 relaxation, perturbation theory with a field and Allen–Feldman sums in our DFT code (98 atoms): 445 s on 16 vCPUs (AMD EPYC)."]}